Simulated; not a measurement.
{"material": "amorphous In₅₀Sn₅₀ oxide", "family": "amorphous oxide semiconductors", "design": {"base": "In", "second": "Sn", "second_percent": 50, "third": null, "third_percent": 0, "fourth": null, "fourth_percent": 0}, "nominal_atomic_percent": {"In": 18.18, "O": 63.64, "Sn": 18.18}, "method": "One cell of this glass, which learned potentials quenched from the melt and DFT then relaxed. One cell's values scatter about the glass's. Springs kept the hot anions from pairing. So fast a quench leaves more disorder than a real glass has, and the composition may really crystallise or unmix. VASP then calculated the cells in r²SCAN+rVV10 at one k-point, without spin. A learned potential proposes how the ions follow a strain or a field, and directions in which it slides are pinned. That can leave one cell's modulus a fifth too high. The moduli are Voigt's averages, an upper bound. Neighbours are counted within 1.32 times the cation's usual distance to its three nearest anions, and their means are over the cations. The mean bond length averages each kind of bond's median. The formation energy is from the elements' crystals and molecules, with no correction. The electrons' responses are plain r²SCAN's. The spectrum is of independent electrons on a finer mesh, with the empty bands raised by HSE06's shift. Tauc's line is fitted where α is 30,000 to 200,000 per cm, and no gap is given where it ends well below the cells' lowest transitions. The index is at 633 nm, from ε∞ in a finite field, with that spectrum's dispersion.", "check_against_measurements": {"summary": "Against measurements on dense films and bulk glasses of oxides and oxynitrides, this method's mean error, and its root-mean-square error in a change, were: density 1% low and 5% (45 cases); Young's modulus 18% low and 21% (29 cases); index 1% high and 3% (34 cases); dielectric constant κ 3% low and 37% (76 cases); Tauc gap 13% low and 23% (31 cases, and 1 with no value). Over amorphous materials of all sorts, they were 1% high and 2% for 50 bond lengths, and 1% high and 13% for 53 coordination numbers. No formation energy or thermal conductivity was compared.", "properties": {"density": {"bar": "met", "least_change_taken_as_resolved": "12%"}, "Young's modulus": {"bar": "missed, with an error in a change of 21% (23% among films), against a bar of 11% and 64% for predicting no change", "least_change_taken_as_resolved": "26%"}, "refractive index": {"bar": "missed, with an error in a change of 4.1% among films, against a bar of 3.5% and 19% for predicting no change", "least_change_taken_as_resolved": "7%"}, "dielectric constant κ": {"bar": "missed, with an error in a change of 37% (45% among films), against a bar of 15% and 90% for predicting no change", "least_change_taken_as_resolved": "57%"}, "mean bond length": {"bar": "missed, with an error in a change of 2.7% among films, against a bar of 2% and 22% for predicting no change", "least_change_taken_as_resolved": "4%"}, "mean coordination number": {"bar": "missed, with an error in a change of 13% (15% among films), against a bar of 10% and 69% for predicting no change", "least_change_taken_as_resolved": "17%"}}}, "atoms_in_the_cell": {"In": 18, "O": 63, "Sn": 18}, "density_g_per_cm3": 6.751, "youngs_modulus_gpa": 118.809, "mean_coordination": 5.694, "mean_bond_length_angstrom": 2.106, "formation_energy_ev_per_atom": -1.757, "static_dielectric_constant": 14.193, "bulk_modulus_gpa": 119.908, "shear_modulus_gpa": 44.502, "hse06_gap_between_levels_at_gamma_ev": 1.913, "failures": [], "structure_from_the_learned_potential": {"cubic_cell_side_angstrom": 10.873, "positions_angstrom": {"In": [[7.967, 1.823, 0.599], [0.834, 5.364, 6.279], [3.445, 5.261, 4.502], [0.758, 1.55, 0.668], [4.126, 6.617, 0.93], [8.509, 5.238, 10.031], [3.809, 6.368, 8.305], [9.153, 7.434, 7.042], [1.545, 9.344, 1.318], [6.766, 2.925, 4.157], [5.612, 3.464, 10.276], [7.235, 9.572, 5.199], [1.189, 9.079, 8.024], [3.857, 9.839, 10.031], [1.142, 8.365, 4.817], [4.251, 9.286, 6.949], [6.468, 7.99, 9.165], [6.992, 0.603, 8.183]], "O": [[0.661, 3.523, 3.116], [2.136, 6.087, 0.307], [5.572, 9.884, 8.7], [8.243, 10.872, 1.682], [2.71, 0.273, 0.599], [7.024, 4.452, 6.659], [5.579, 5.092, 0.715], [2.632, 1.029, 5.708], [5.497, 10.616, 5.97], [4.548, 7.624, 9.996], [1.707, 5.699, 8.475], [8.423, 1.838, 7.036], [1.828, 3.369, 0.289], [10.743, 3.835, 7.562], [3.427, 5.148, 2.457], [3.067, 8.096, 2.066], [5.539, 2.069, 8.511], [8.229, 9.942, 7.069], [3.643, 10.549, 3.217], [4.615, 4.604, 8.941], [5.682, 1.816, 0.57], [7.965, 6.643, 8.615], [10.761, 10.506, 0.601], [7.623, 7.553, 5.592], [5.174, 2.551, 5.584], [6.051, 9.497, 3.536], [6.009, 4.922, 4.033], [8.529, 8.663, 2.834], [0.2, 1.816, 5.865], [8.19, 6.253, 0.904], [7.695, 3.393, 10.007], [7.572, 3.536, 2.183], [1.629, 6.36, 4.604], [4.726, 7.039, 4.667], [3.054, 9.107, 5.145], [0.707, 1.868, 9.359], [8.393, 0.427, 9.783], [2.674, 2.951, 7.984], [8.835, 3.157, 4.568], [10.392, 7.924, 0.496], [2.137, 3.819, 5.361], [2.829, 10.61, 8.215], [10.227, 8.346, 8.933], [0.303, 7.67, 6.635], [5.513, 7.42, 7.338], [0.552, 0.768, 2.893], [9.843, 2.617, 1.188], [9.615, 5.572, 6.067], [5.857, 7.409, 2.04], [1.858, 8.677, 10.137], [7.643, 8.744, 10.752], [10.714, 5.467, 1.87], [10.52, 9.863, 4.989], [8.437, 0.316, 4.494], [5.775, 1.328, 3.29], [0.121, 10.782, 7.651], [4.356, 5.169, 6.428], [2.836, 7.97, 7.586], [5.166, 10.04, 0.891], [10.565, 5.188, 10.001], [3.236, 2.154, 3.182], [8.63, 5.752, 3.357], [0.261, 8.593, 2.855]], "Sn": [[9.784, 10.4, 3.107], [1.667, 4.712, 1.753], [6.816, 5.548, 2.243], [0.71, 6.927, 10.048], [9.395, 9.626, 10.324], [1.607, 1.296, 7.527], [8.941, 3.747, 6.543], [1.095, 3.832, 9.213], [4.357, 0.915, 1.769], [4.249, 8.622, 3.569], [4.368, 0.911, 4.708], [1.503, 2.122, 4.305], [9.545, 3.916, 2.774], [4.604, 3.357, 7.315], [6.865, 9.258, 1.699], [9.637, 0.386, 6.206], [9.636, 7.121, 2.183], [6.189, 6.134, 5.819]]}}, "structure_relaxed_by_dft": {"cubic_cell_side_angstrom": 10.863, "positions_angstrom": {"In": [[7.964, 1.822, 0.597], [0.839, 5.366, 6.275], [3.446, 5.25, 4.498], [0.757, 1.551, 0.672], [4.126, 6.611, 0.921], [8.496, 5.233, 10.021], [3.814, 6.36, 8.298], [9.148, 7.44, 7.023], [1.549, 9.346, 1.318], [6.773, 2.9, 4.153], [5.604, 3.457, 10.265], [7.23, 9.558, 5.188], [1.196, 9.066, 8.009], [3.855, 9.822, 10.02], [1.139, 8.349, 4.802], [4.254, 9.281, 6.939], [6.475, 7.996, 9.148], [6.982, 0.604, 8.172]], "O": [[0.66, 3.528, 3.127], [2.133, 6.084, 0.308], [5.57, 9.884, 8.692], [8.221, 0.018, 1.697], [2.701, 0.287, 0.593], [7.018, 4.446, 6.672], [5.579, 5.086, 0.709], [2.625, 1.022, 5.709], [5.499, 10.611, 5.96], [4.558, 7.629, 9.986], [1.711, 5.693, 8.464], [8.403, 1.829, 7.029], [1.823, 3.372, 0.295], [10.733, 3.816, 7.562], [3.44, 5.14, 2.453], [3.059, 8.087, 2.057], [5.534, 2.067, 8.502], [8.225, 9.908, 7.07], [3.624, 10.537, 3.209], [4.601, 4.598, 8.939], [5.673, 1.819, 0.578], [7.972, 6.648, 8.608], [10.74, 10.498, 0.609], [7.625, 7.539, 5.566], [5.167, 2.545, 5.578], [6.039, 9.495, 3.533], [6.013, 4.905, 4.036], [8.518, 8.664, 2.828], [0.194, 1.807, 5.866], [8.184, 6.243, 0.909], [7.689, 3.381, 10.0], [7.567, 3.536, 2.182], [1.619, 6.341, 4.564], [4.728, 7.028, 4.654], [3.051, 9.09, 5.146], [0.7, 1.862, 9.358], [8.387, 0.426, 9.767], [2.674, 2.941, 7.986], [8.843, 3.161, 4.569], [10.369, 7.909, 0.483], [2.138, 3.814, 5.37], [2.829, 10.606, 8.212], [10.218, 8.334, 8.906], [0.317, 7.65, 6.621], [5.524, 7.416, 7.323], [0.543, 0.77, 2.9], [9.836, 2.612, 1.197], [9.608, 5.567, 6.073], [5.854, 7.409, 2.034], [1.856, 8.674, 10.131], [7.64, 8.745, 10.744], [10.707, 5.468, 1.867], [10.498, 9.843, 4.988], [8.422, 0.332, 4.494], [5.763, 1.322, 3.282], [0.114, 10.764, 7.655], [4.355, 5.165, 6.422], [2.846, 7.963, 7.584], [5.152, 10.04, 0.892], [10.554, 5.176, 9.991], [3.219, 2.161, 3.169], [8.629, 5.758, 3.363], [0.257, 8.588, 2.844]], "Sn": [[9.767, 10.396, 3.104], [1.672, 4.713, 1.762], [6.805, 5.545, 2.245], [0.708, 6.919, 10.037], [9.395, 9.615, 10.295], [1.6, 1.29, 7.532], [8.934, 3.74, 6.55], [1.095, 3.83, 9.206], [4.341, 0.924, 1.768], [4.243, 8.61, 3.562], [4.361, 0.906, 4.703], [1.497, 2.123, 4.311], [9.537, 3.924, 2.77], [4.59, 3.351, 7.308], [6.854, 9.264, 1.693], [9.624, 0.38, 6.209], [9.625, 7.119, 2.179], [6.191, 6.122, 5.81]]}}, "run_times": ["melt and quench on the learned potential PET-MAD-S 1.6 (99 atoms): 2,568 s on 16 vCPUs (Intel Xeon).", "r²SCAN+rVV10 relaxation in VASP, 6 runs (99 atoms): 443 to 824 s each on 16 vCPUs (AMD EPYC, Intel Xeon).", "r²SCAN response to a field in VASP, 4 runs (99 atoms): 1,571 to 3,548 s each on 16 vCPUs (AMD EPYC, Intel Xeon).", "r²SCAN+rVV10 force constants in VASP, 4 runs (99 atoms): 735 to 1,590 s each on 16 vCPUs (AMD EPYC, Intel Xeon).", "r²SCAN+rVV10 elastic constants in VASP, 6 runs (99 atoms): 1,130 to 2,196 s each on 16 vCPUs (AMD EPYC, Intel Xeon).", "HSE06 levels in VASP, 4 runs (99 atoms): 212 to 266 s each on 16 vCPUs (AMD EPYC, Intel Xeon).", "r²SCAN optical spectrum in VASP, 4 runs (99 atoms): 1,268 to 2,142 s each on 16 vCPUs (AMD EPYC, Intel Xeon).", "melt and quench on the learned potential PET-MAD-S 1.6 (with VASP's single points, to correct its pressure), 5 runs (99 atoms): 3,152 to 8,087 s each on 16 vCPUs (AMD EPYC)."]}